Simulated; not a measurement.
{"formula": "NiGeSbO6", "space_group": "P-31c", "property": "phonon spectrum", "method": {"name": "harmonic phonons by finite displacements in r²SCAN+U", "program": "The DFT code for the forces and phonopy 4.13 for the interpolation, with our own scripts for the force constants and sums", "known_error": "In our tests of r²SCAN on magnetic insulators, mostly with a U, the highest optical frequency at Γ, without any longitudinal shift, was typically 1% from the measured one and at worst 35% (17 crystals), and the entropy, which lacks the spins' part, up to 22% too low (4)."}, "notes": ["The force constants are from frozen waves at 6 distinct wavevectors, on a superlattice that is at least 10 Å across.", "Its magnetic state has less symmetry than its space group, as has any distortion that comes with it, which can split modes, and where it makes two kinds of one named point, the softer is listed.", "The sums over the modes are given whether or not the crystal survives to each temperature, and leave out anharmonicity, thermal expansion and the spins' part.", "An instability between the calculated wavevectors could be missed, as could a weak one to a uniform strain.", "The Debye temperature is that of a Debye spectrum with the same mean frequency, and can lie far from the usual one, which rests on the sound waves.", "The dispersion's lines are in the reciprocal axes of the conventional cell, and run from Γ up to the wave that doubles the primitive cell. A point with * is interpolated, which is least sure for the lowest branches, and can make a real mode imaginary. The moments make some equivalent directions unlike. Each line is only one of those, and its indices don't say which. Without the LO–TO splitting, its longitudinal modes may be too low at ζ = 0, and any interpolated point is less sure.", "The values leave out spin–orbit coupling.", "The remaining notes are on the crystal's structure and ground state.", "In our tests on oxides, the gap in r²SCAN with a U missed measured ones by 0.5 eV on average, and was about as often too wide as too narrow.", "r²SCAN+U can choose the wrong magnetic order, or give one to a crystal that really has none."], "caution": "Some of these results are doubtful; see the notes after them.", "values": {"has_imaginary_modes": false, "highest_frequency_cm-1": 727, "optical_frequencies_at_gamma_cm-1": [80, 109, 126, 139, 152, 159, 159, 175, 217, 234, 239, 243, 249, 258, 260, 264, 279, 293, 306, 319, 321, 343, 345, 345, 354, 364, 396, 407, 411, 470, 475, 475, 483, 514, 530, 540, 549, 553, 571, 575, 582, 611, 611, 612, 619, 640, 662, 701, 705, 709, 727], "frequencies_at_zone_boundary_cm-1": {"A": [54, 54, 70, 70, 100, 100, 145, 145, 154, 154, 211, 211, 214, 214, 249, 249, 256, 256, 287, 287, 325, 325, 332, 332, 344, 344, 354, 354, 379, 379, 404, 404, 473, 473, 483, 483, 525, 525, 547, 547, 552, 552, 585, 585, 600, 600, 624, 624, 652, 652, 707, 707, 716, 716], "M": [80, 98, 105, 121, 129, 148, 150, 159, 168, 182, 192, 202, 208, 231, 234, 240, 254, 255, 275, 285, 300, 301, 305, 312, 316, 321, 351, 353, 371, 374, 413, 439, 452, 474, 474, 496, 509, 540, 547, 549, 562, 569, 582, 602, 613, 617, 625, 625, 647, 655, 701, 703, 712, 717], "L": [90, 101, 112, 113, 126, 139, 150, 155, 174, 190, 196, 196, 212, 224, 232, 238, 249, 253, 279, 284, 293, 294, 307, 310, 326, 327, 350, 354, 392, 398, 401, 409, 458, 466, 470, 503, 514, 540, 547, 552, 558, 566, 582, 606, 613, 623, 624, 637, 646, 650, 694, 707, 712, 718]}, "dispersion_cm-1": {"(ζ, 0, 0)": {"ζ = 0": [0, 0, 0, 80, 109, 126, 139, 152, 159, 159, 175, 217, 234, 239, 243, 249, 258, 260, 264, 279, 293, 306, 319, 321, 343, 345, 345, 354, 364, 396, 407, 411, 470, 475, 475, 483, 514, 530, 540, 549, 553, 571, 575, 582, 611, 611, 612, 619, 640, 662, 701, 705, 709, 727], "ζ = 1/4*": [55, 72, 92, 117, 127, 130, 141, 151, 153, 159, 192, 207, 218, 226, 237, 242, 246, 269, 278, 288, 297, 302, 303, 324, 326, 333, 351, 351, 370, 392, 412, 417, 466, 471, 479, 487, 518, 528, 540, 550, 552, 579, 588, 594, 603, 608, 616, 622, 641, 664, 701, 706, 709, 722], "ζ = 1/2": [80, 98, 105, 121, 129, 148, 150, 159, 168, 182, 192, 202, 208, 231, 234, 240, 254, 255, 275, 285, 300, 301, 305, 312, 316, 321, 351, 353, 371, 374, 413, 439, 452, 474, 474, 496, 509, 540, 547, 549, 562, 569, 582, 602, 613, 617, 625, 625, 647, 655, 701, 703, 712, 717]}, "(ζ, ζ, 0)": {"ζ = 0": [0, 0, 0, 80, 109, 126, 139, 152, 159, 159, 175, 217, 234, 239, 243, 249, 258, 260, 264, 279, 293, 306, 319, 321, 343, 345, 345, 354, 364, 396, 407, 411, 470, 475, 475, 483, 514, 530, 540, 549, 553, 571, 575, 582, 611, 611, 612, 619, 640, 662, 701, 705, 709, 727], "ζ = 1/3*": [97, 109, 123, 125, 129, 131, 143, 159, 172, 176, 184, 202, 213, 223, 231, 240, 255, 260, 272, 282, 285, 294, 295, 306, 322, 329, 353, 367, 380, 380, 423, 431, 454, 475, 494, 499, 520, 523, 533, 547, 560, 576, 582, 593, 615, 615, 622, 627, 648, 659, 699, 706, 711, 718], "ζ = 1/2": [80, 98, 105, 121, 129, 148, 150, 159, 168, 182, 192, 202, 208, 231, 234, 240, 254, 255, 275, 285, 300, 301, 305, 312, 316, 321, 351, 353, 371, 374, 413, 439, 452, 474, 474, 496, 509, 540, 547, 549, 562, 569, 582, 602, 613, 617, 625, 625, 647, 655, 701, 703, 712, 717]}, "(0, 0, ζ)": {"ζ = 0": [0, 0, 0, 80, 109, 126, 139, 152, 159, 159, 175, 217, 234, 239, 243, 249, 258, 260, 264, 279, 293, 306, 319, 321, 343, 345, 345, 354, 364, 396, 407, 411, 470, 475, 475, 483, 514, 530, 540, 549, 553, 571, 575, 582, 611, 611, 612, 619, 640, 662, 701, 705, 709, 727], "ζ = 1/4*": [29, 36, 55, 73, 96, 124, 141, 150, 153, 157, 188, 215, 218, 233, 241, 252, 259, 259, 278, 286, 315, 319, 323, 324, 339, 345, 347, 351, 370, 398, 399, 409, 471, 474, 477, 485, 517, 530, 540, 548, 551, 567, 576, 584, 604, 606, 618, 623, 644, 659, 706, 706, 709, 724], "ζ = 1/2": [54, 54, 70, 70, 100, 100, 145, 145, 154, 154, 211, 211, 214, 214, 249, 249, 256, 256, 287, 287, 325, 325, 332, 332, 344, 344, 354, 354, 379, 379, 404, 404, 473, 473, 483, 483, 525, 525, 547, 547, 552, 552, 585, 585, 600, 600, 624, 624, 652, 652, 707, 707, 716, 716]}}, "density_of_states": {"bin_width_cm-1": 40, "percent_of_modes": [0, 1, 6, 8, 5, 8, 7, 8, 7, 5, 4, 4, 5, 7, 6, 8, 4, 7, 1]}, "mean_frequency_cm-1": 385, "mean_frequency_by_element_cm-1": {"Ni": 200, "Ge": 254, "Sb": 216, "O": 466}, "debye_temperature_of_the_mean_frequency_K": 739, "widest_gap_cm-1": 28, "branch_groups": [{"branches": 32, "range_cm-1": [0, 443], "kinetic_energy_percent": {"O": 47, "Ni": 19, "Ge": 17, "Sb": 17}}, {"branches": 18, "range_cm-1": [450, 664], "kinetic_energy_percent": {"O": 94}}, {"branches": 4, "range_cm-1": [692, 727], "kinetic_energy_percent": {"O": 98}}], "zero_point_energy_meV_per_atom": 71.6, "vibrational_free_energy_meV_per_atom": {"50 K": 71, "100 K": 70, "200 K": 63, "298 K": 49, "600 K": -30, "1000 K": -189}, "vibrational_entropy_J_per_K_mol_atoms": {"50 K": 0.8, "100 K": 3.7, "200 K": 10.7, "298 K": 17.2, "600 K": 31.9, "1000 K": 44.0}, "isochoric_heat_capacity_J_per_K_mol_atoms": {"50 K": 2.1, "100 K": 6.6, "200 K": 14.1, "298 K": 18.4, "600 K": 22.9, "1000 K": 24.2}, "isochoric_specific_heat_at_298_K_J_per_g_K": 0.475, "mean_on_site_force_constant_N_per_m": {"Ni": 158, "Ge": 352, "Sb": 488, "O": 231}, "rms_displacement_along_one_axis_at_298_K_Å": {"Ni": 0.073, "Ge": 0.064, "Sb": 0.061, "O": 0.076}, "rms_displacement_along_one_axis_at_0_K_Å": {"Ni": 0.041, "Ge": 0.035, "Sb": 0.03, "O": 0.053}, "rms_displacement_by_axis_at_298_K_Å": {"Ni": {"c": 0.075, "perpendicular to c": 0.072}, "Ge": {"c": 0.071, "perpendicular to c": 0.06}, "Sb": {"c": 0.07, "perpendicular to c": 0.056}, "O": {"c": 0.081, "perpendicular to c": 0.073}}}, "structure": {"cell": {"a": 5.058, "c": 8.579}, "sites": [["Ni", "2b", 0, 0, 0], ["Ge", "2c", "1/3", "2/3", 0.25], ["Sb", "2d", "2/3", "1/3", 0.25], ["O", "12i", 0.0138, 0.3562, 0.1301]], "relaxed_in": "r²SCAN+U (U = 2.4 eV on Ni)", "starting_structure": "a calculated one from the Alexandria database"}, "ground_state": {"method": "r²SCAN+U", "program": "dft", "energy_above_hull_meV_per_atom": 171, "magnetic_order": "antiferromagnetic"}, "notes_on_the_results": {"notes": ["With so small a gap the electrons are smeared by 0.15 eV, as a metal's are, which can put some of them across it.", "The band gap in r²SCAN+U is too small for Born charges, so the LO–TO splitting is left out near Γ, and the top of each band of modes may be too low. So may the highest frequency, and any gap between the bands may be too wide or not be real.", "The zone's boundary is listed only where a wave doubles the cell. The softest mode there has 39% of its kinetic energy on Sb, 26% on O, 23% on Ge and 13% on Ni, and moves the atoms mostly perpendicular to c.", "The forces are those of its calculated antiferromagnetic order at 0 K.", "The remaining notes are on the crystal's structure and ground state.", "In its magnetic order, a distortion strains the crystal by up to 2.8% and shifts atoms by up to 0.08 Å, which is averaged out in the structure that is given.", "The ground state's band edges weren't searched for again with spin–orbit coupling, so its gap with that may be too wide."]}, "run_times": {"this_property": ["r²SCAN+U single point, 134 runs (spin-polarised): from 44 s (36 atoms, 120 k-points) to 9.4 min (72 atoms, 60 k-points) on 16 vCPUs, summing to 7.2 h.", "phonopy, phonon spectrum and thermal properties from given force constants (18 atoms): 2 s on 4 vCPUs (Intel Xeon).", "phonopy, phonon density of states from given force constants (18 atoms): 2 s on 4 vCPUs (Intel Xeon).", "phonopy, phonon dispersion from given force constants (18 atoms): 1 s on 4 vCPUs (Intel Xeon).", "Together these used 115 vCPU-hours."]}}